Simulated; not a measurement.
{"formula": "SrSnO3", "space_group": "Pnma", "property": "point defect", "of": {"defect": "interstitial Sn"}, "method": {"name": "DD-RSH-CAM supercell at one k-point, with the atoms held where r²SCAN left them after a search in PBEsol, and corrected for its size", "program": "VASP 6.6.1, with our DFT code for the band gap and the permittivities, and pydefect 0.10.1 for the correction", "known_error": "This sort of defect wasn't checked systematically, but donors' levels deeper than 0.1 eV were 0.4 eV from measured ones on average, and anion vacancies' 0.2 eV."}, "notes": ["Charges from +4 to 0 were calculated, in a supercell of 80 atoms whose images lie 11.4 Å apart. There, at one mean-value k-point, away from Γ, VASP relaxed 19 defect structures with PBEsol, and then, with r²SCAN, the best at each charge that the defect held. A relaxation stops, often at its first step in the second functional, once it is predicted to gain under 4 meV more in the first or 8 meV in the second, and that gain is counted. One that runs out of steps may have up to 50 meV left. The size correction (after Kumagai and Oba) uses a static permittivity of 14.5 to 17.0 by axis.", "Only its likeliest places were calculated, so a lower one may have been missed. Only the nearest neighbours are listed, so longer bonds may be left out.", "The remaining notes are on the crystal's structure and ground state.", "The gap in r²SCAN is typically 20 to 30% too narrow, by our tests."], "caution": "Some of these results are doubtful; see the notes after them.", "values": {"host_band_gap_eV": 4.85, "stable_charges": [4, 2, 1, 0], "further_charges_may_be_stable": true, "transition_levels": [{"charges": "+4/+2", "above_valence_band_eV": 3.16, "below_conduction_band_eV": 1.69}, {"charges": "+2/+1", "above_valence_band_eV": 4.77, "below_conduction_band_eV": 0.08, "kind": "shallow donor"}, {"charges": "+1/0", "above_valence_band_eV": 4.83, "below_conduction_band_eV": 0.02, "kind": "shallow donor"}]}, "structure": {"cell": {"a": 5.73, "b": 8.087, "c": 5.721}, "sites": [["Sr", "4c", 0.0268, 0.25, 0.4944], ["Sn", "4a", 0, 0, 0], ["O", "4c", 0.4865, 0.25, 0.5673], ["O", "8d", 0.2178, 0.5354, 0.7174]], "relaxed_in": "r²SCAN", "starting_structure": "a measured one from the Crystallography Open Database"}, "ground_state": {"method": "r²SCAN", "program": "our DFT code", "energy_above_hull_meV_per_atom": 0, "magnetic_order": "none"}, "notes_on_the_results": {"notes": ["VASP then ran DD-RSH-CAM on five of the defect's structures and on the perfect cell, with the atoms held. Those are the states that were stable in r²SCAN or might become so, and the hybrid hasn't tested any other charge. The valence-band top is the perfect cell's highest level, moved by r²SCAN's step from its k-point to the true top, and the gap of 4.9 eV is DD-RSH-CAM's by our DFT code. These values leave out spin–orbit coupling, which hardly changes the ground state's gap. DD-RSH-CAM's share of exact exchange falls from 100% at short range to 25% at long range, which is the inverse of the crystal's electronic permittivity, and is half way between at 0.3 Å.", "As the Fermi level rises through the gap, the defect's charge goes from +4 to +2, then +1, then 0. (+4/+2) lies 3.16 eV above the valence-band top and 1.69 eV below the conduction-band bottom. It takes more than one electron at once (negative U), and there the charge +3 lies 0.21 eV higher. (+2/+1) is shallow: no deeper state of its electron was found, and a hydrogen-like model with a calculated band mass of 0.36 free-electron masses binds it by roughly 0.078 eV. (+1/0) is shallow: no deeper state of its electron was found, and a hydrogen-like model with a calculated band mass of 0.36 free-electron masses binds it by roughly 0.02 eV. No negative state was found to be stable in the gap.", "Counting from the valence-band top, the study from r²SCAN's energies, in HSE06's gap of 3.5 eV, has (+4/+2) at 2.20 eV; (+2/+1) shallow, about 0.078 eV from the conduction-band bottom by a hydrogen-like model; (+1/0) shallow, about 0.02 eV from the conduction-band bottom by a hydrogen-like model. That puts (+4/+2) 1.34 eV below HSE06's conduction-band bottom.", "At a charge of +2, it has 3 O at 2.11 to 2.17 Å, and one Sr atom has moved 1.3 Å away from it. At a charge of +4, it has 6 O at 2.01 to 2.16 Å, and one Sr atom has moved 1.1 Å away from it.", "In DD-RSH-CAM some of the charge is in a band at a charge of +1, so that state is left out.", "At a charge of +2, DD-RSH-CAM leaves a force of 0.9 eV/Å, net of any in the perfect cell, on an atom, so that state might gain up to some tenths of an eV by relaxing.", "At a charge of +4 at least one starting structure didn't settle, or rearranged the whole cell, and is left out. No run was made at a negative charge, since the search stops where PBEsol shows no level of the defect's own for more electrons, so such a state isn't ruled out. No search was made for a distortion that traps its electron on the host's atoms, and one so light is taken to stay free.", "These further numbers aren't settled. A state at a charge of +1 isn't counted, since some of the charge is in a band. If it is counted, then by DD-RSH-CAM's own states, at +4, +3, +2, +1 and 0, (+2/+1) lies 0.03 eV below the conduction-band bottom. The energy of so spread an electron depends on the cell. At its one k-point, the perfect crystal's lowest empty level lies 0.76 eV above the conduction-band bottom, and the electron gains up to 0.44 eV by exchange with itself.", "A shallow level's depth isn't the hybrid's own, since the model takes its mass and permittivity from the study in r²SCAN. In our tests on nine oxides of Zn, Cd or main-group metals, DD-RSH-CAM's gap was always wider than the measured one, by 0.7 eV on average. So this gap may be too wide, and levels may lie nearer one edge or both than is given."]}, "run_times": {"this_property": ["Our DFT code, r²SCAN DFPT permittivity and Born charges with their ground state (20 atoms, 72 k-points, further k-points of its own for the field's response): 45 s on 16 vCPUs (Intel Xeon).", "Our DFT code, RPA@r²SCAN dielectric matrix at one q-point with its ground state (20 atoms, 2 k-points, 1,106 empty bands, 150 eV screening cutoff): 18 s on 16 vCPUs (AMD EPYC).", "Our DFT code, DD-RSH-CAM single point (20 atoms, 32 k-points): 34 s on 16 vCPUs (AMD EPYC).", "Our DFT code, r²SCAN single point (20 atoms, 36 k-points): 25 s on 4 vCPUs (Intel Xeon Platinum 8259CL).", "Our DFT code, HSE06 single point (20 atoms, 32 k-points): 49 s on 16 vCPUs (AMD EPYC).", "Our DFT code, r²SCAN single point with band energies (20 atoms, 64 k-points, bands at 4 k-points): 11 s on 16 vCPUs (AMD EPYC).", "Our DFT code, r²SCAN DFPT Γ-point phonons, permittivity and Born charges with their ground state (20 atoms, 72 k-points, further k-points of its own for the field's response): 73 s on 16 vCPUs (Intel Xeon).", "pydefect, finite-size charge corrections, 21 runs: 2 to 5 s each on 4 vCPUs, summing to 48 s.", "Its runs, timed or not, include those on the perfect crystal, and the semilocal search for the defect's structures."]}}